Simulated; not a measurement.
{"formula": "FeOF", "space_group": "Pmn2_1", "property": "piezoelectric response", "method": {"name": "r²SCAN+U (U = 2.5 eV on Fe), from the Berry phases and stresses of strained cells, the Born charges and the vibrations at Γ, at 0 K, with those charges from Berry phases, and with the electronic permittivity in HSE06, in its magnetic order", "program": "dft", "known_error": "In our tests of r²SCAN on three crystals like wurtzite, d₃₃ was 2 to 20% from the measured one, and a soft crystal's coefficients, or those whose electrons' and atoms' parts largely cancel, can be much further off; none of those tests was on a magnet."}, "notes": ["Perturbation theory here doesn't take r²SCAN with spin, so the electronic permittivity, on which k² and g rest in part, is HSE06's. In our tests HSE06's electronic permittivity was 5% below the measured one in MnO, and 7 to 25% below PBEsol+U's in four oxides.", "The coefficients are the independent ones of one domain, in Voigt's notation, with x along a and y in the plane of a and b. e is for a held strain, and d for a free crystal. Both change sign in the inverted crystal.", "The remaining notes are on the crystal's structure and ground state.", "A non-collinear magnetic order, of which none was calculated, may be lower.", "In our tests on oxides, the gap in r²SCAN with a U missed measured ones by 0.5 eV on average, and was about as often too wide as too narrow.", "r²SCAN+U can choose the wrong magnetic order, or give one to a crystal that really has none."], "structure": {"cell": {"a": 3.044, "b": 4.641, "c": 4.695}, "sites": [["Fe", "2a", 0, 0.2078, 0], ["O", "2a", 0, 0.9474, 0.3061], ["F", "2a", 0, 0.5494, 0.7]], "relaxed_in": "r²SCAN+U (U = 2.5 eV on Fe)", "starting_structure": "a calculated one from the Materials Project"}, "values": {"largest_longitudinal_e_C_per_m2": 0.86, "largest_longitudinal_d_pC_per_N": 5.4, "largest_shear_d_pC_per_N": 10.7, "size_of_hydrostatic_d_pC_per_N": 2.7, "largest_longitudinal_g_mV_m_per_N": 42.3, "largest_thickness_coupling_k2_percent": 2.5, "largest_shear_thickness_coupling_k2_percent": 5.7, "largest_clamped_film_e31f_C_per_m2": 1.15, "largest_harvesting_figure_GPa": 10.0, "e_C_per_m2": {"e15": -0.66, "e24": 0.59, "e31": -0.69, "e32": 0.56, "e33": 0.7}, "d_pC_per_N": {"d15": -9.4, "d24": 5.5, "d31": -5.6, "d32": 2.9, "d33": 5.4}, "elastic_constants_GPa": {"C11": 304, "C12": 117, "C13": 125, "C22": 181, "C23": 125, "C33": 191, "C44": 107, "C55": 69.8, "C66": 60.1}}, "ground_state": {"method": "r²SCAN+U", "program": "dft", "energy_above_hull_meV_per_atom": 7, "magnetic_order": "antiferromagnetic"}, "notes_on_the_results": {"notes": ["The longitudinal e is largest in size along (x, y, z) = (0.00, 0.67, 0.75), at +0.86 C/m². Of that, −0.24 comes from the electrons with the atoms held, and +1.10 from the atoms' shifts.", "A plate's most nearly longitudinal thickness vibration has a coupling k² of up to 2.5%, with the plate's normal along (x, y, z) = (0.00, 0.74, 0.67). Along it, the static permittivity with the cell held is 12.3, and the stiffness against stretching is 262 GPa. A shear thickness vibration's k² is up to 5.7%, with the normal along (x, y, z) = (0.47, 0.00, 0.88). Its motion is along (x, y, z) = (0.79, 0.00, −0.61), with an e of 0.69 C/m² in size and a stiffness at zero field of 59.1 GPa. The static permittivity along that normal is 15.0.", "In a film that its substrate holds in the plane, the transverse coefficient e₃₁,f, which is the charge on its faces for a stretch in the plane, is up to 1.15 C/m² in size, with the film's normal along c. With that normal, e₃₁,f is −1.15 C/m² for a stretch along (x, y, z) = (1.00, 0.00, 0.00), against +0.10 for one across that. Of the −1.15, +0.63 comes from the electrons with the atoms held, and −1.78 from the atoms' shifts. The harvesting figure e₃₁,f²/ε is up to 10.0 GPa, with the normal along c, where the film's relative permittivity is 14.8.", "In size, the largest longitudinal d is 5.4 pC/N, along c. The largest voltage coefficient g of a plate with electrodes on its faces, which is d over the free crystal's permittivity, both along its normal, is 42.3 mV m/N, along (x, y, z) = (0.00, 0.61, 0.80). The largest shear coefficient of any cut is 10.7 pC/N in size, with the field along (x, y, z) = (0.51, 0.00, 0.86), and the shear in a plane that contains the field. The hydrostatic coefficient, which is the polarisation that an equal pressure on all sides gives, is 2.7 pC/N in size. For a field along the polar axis, in whichever sense gives the larger result, the least of the three principal strain coefficients is −5.4 pC/N.", "For comparison, the crystal was relaxed again and calculated wholly in PBEsol, with a U of 3.5 eV on Fe. Its volume there is 0.2% smaller. Its gap on the k-mesh is then 2.20 eV. That gives a largest longitudinal e of 1.13 C/m² and d of 7.8 pC/N. That relaxation, and any run in PBEsol with phonons or Berry phases, count in this record's times, but not in its values."]}, "run_times": {"this_property": ["r²SCAN+U finite-difference Γ-point phonons with their ground state (6 atoms, 192 k-points, spin-polarised): 54 s on 16 vCPUs (AMD EPYC).", "r²SCAN+U single point with Berry-phase polarisation, 14 runs (6 atoms, spin-polarised): from 15 s to 32 s (both of those: 288 k-points) on 4 vCPUs (AMD EPYC), summing to 5.1 min.", "r²SCAN+U single point with Berry-phase polarisation, 6 runs (6 atoms, 420 k-points, spin-polarised): 9 to 14 s each on 16 vCPUs, summing to 72 s.", "HSE06 single point (6 atoms, 72 k-points, spin-polarised): 16 s on 16 vCPUs (AMD EPYC).", "HSE06 DFPT permittivity and Born charges with their ground state (6 atoms, 72 k-points, further k-points of its own for the field's response, spin-polarised): 1.9 min on 16 vCPUs (AMD EPYC).", "PBEsol+U single point, 2 runs (6 atoms, spin-polarised): 9 s (128 k-points) and 15 s (540 k-points) on 4 vCPUs (AMD EPYC).", "PBEsol+U relaxation (6 atoms, 128 k-points, spin-polarised, 5 steps): 12 s on 4 vCPUs (AMD EPYC).", "PBEsol+U single point with band energies, 3 runs (6 atoms, 540 k-points, spin-polarised): from 18 s (bands at 86 k-points) to 23 s (bands at 255 k-points) on 4 vCPUs (AMD EPYC), summing to 61 s.", "PBEsol+U DFPT Γ-point phonons, permittivity and Born charges with their ground state (6 atoms, 192 k-points, further k-points of its own for the field's response, spin-polarised): 29 s on 16 vCPUs (AMD EPYC).", "PBEsol+U single point with Berry-phase polarisation, 7 runs (6 atoms, 288 k-points, spin-polarised): 11 to 19 s each on 4 vCPUs (AMD EPYC), summing to 1.8 min.", "Together these used 1.8 vCPU-hours."]}}